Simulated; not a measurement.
{"formula": "MoMn2Pt9", "space_group": "P4/mmm", "property": "Bader charges", "method": {"name": "r²SCAN, with Bader's analysis of the density", "program": "our DFT code", "known_error": "In our tests on over 100 crystals, our DFT code's and VASP's mean charges of an element differed by 0.01 e in the median, and by about 0.3 e at most, in perchlorates, where our DFT code's match a calculation with all the electrons."}, "notes": ["A Bader charge is not an oxidation state: in a salt it's usually smaller, and in an alloy it also counts how the atoms share the space.", "Our own script averages the atoms' charges, and gives any maximum of the density on a bond between two like atoms of a non-metal or metalloid to those atoms.", "Electrons between the atoms, as in an electride, count as an atom's unless the density has a maximum there.", "The values leave out spin–orbit coupling.", "The remaining notes are on the crystal's structure and ground state.", "r²SCAN can give a metal moments that are too large, or that the real one lacks, and can choose the wrong order."], "values": {"mean_charges_e": {"Mo": 1.29, "Mn": 1.11, "Pt": -0.39}, "mean_basin_volumes_Å3": {"Mo": 12.1, "Mn": 9.7, "Pt": 16.6}}, "structure": {"cell": {"a": 3.92, "c": 11.787}, "sites": [["Mo", "1a", 0, 0, 0], ["Mn", "2g", 0, 0, 0.3375], ["Pt", "1c", 0.5, 0.5, 0], ["Pt", "2e", 0, 0.5, 0.5], ["Pt", "2h", 0.5, 0.5, 0.3327], ["Pt", "4i", 0, 0.5, 0.1641]], "relaxed_in": "r²SCAN", "starting_structure": "a calculated one from the Alexandria database"}, "ground_state": {"method": "r²SCAN", "program": "our DFT code", "energy_above_hull_meV_per_atom": 8, "magnetic_order": "ferromagnetic"}, "run_times": {"this_property": ["Our DFT code, r²SCAN single point with Bader charges (12 atoms, 648 k-points, spin-polarised): 37 s on 16 vCPUs (AMD EPYC)."]}}